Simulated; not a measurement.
{"material": "amorphous Zr₀.₉Si₀.₁O₂ on GaP", "family": "amorphous insulators on silicon, germanium and other cubic channels", "design": {"channel": "GaP", "host": "Zr", "guest": "Si", "share": 0.1, "nitrogen": 0}, "what": "one periodic stack of amorphous Zr₀.₉Si₀.₁O₂ and GaP(001), with two interfaces", "formula": "Ga48Zr35O90P40Si4", "method": "A stack is periodic, with two abrupt interfaces on GaP(001), and has no native oxide, interlayer, hydrogen or fixed charge. Both of the channel's faces end in Ga. The insulator has just enough extra anions to take the electrons of the faces' cut bonds. The insulator was melted and quenched between the faces by the learned potential PET-MAD, with every mass set to 25 u, under restraints that keep the channel whole, its back bonds free of anions, the anions apart and the film unpolarised. Then r²SCAN relaxed it for up to about eight steps at one k-point, with the channel's inner planes held, and lined up the two sides by the potentials at their atoms. The insulator's edges are medians over 6 cells of the glass alone, which PET-MAD quenched and r²SCAN relaxed. They are from PBE0 with 1/ε∞ of exact exchange, in one snapshot of PET-MAD's zero-point and 300 K vibrations. The channel's edges are HSE06's at r²SCAN's lattice, with the valence edge raised as spin–orbit coupling raises r²SCAN's. The code is our DFT code, but for the channel's lattice and spin–orbit shift and the glass's ε∞, which are VASP's.", "check_against_measurements": {"summary": "This method failed its check, against internal photoemission from one group on 12 channels and photoemission from seven groups on silicon. Between channels, a change in the insulator's conduction edge over the channel's valence edge was 0.68 eV off (root mean square), where 0.5 was allowed and predicting no change gives 0.70. A change of insulator was 0.69 eV off for electrons, against 0.64, and 0.87 for holes, against 0.92. Without silica, both were about twice as far off as predicting no change. Against internal photoemission, the conduction edges of insulators other than silica lay 0.5 eV too low on silicon, on average, and 0.5 eV too high on germanium. Barriers for holes were 0.7 eV too high on average, and Al₂O₃'s and HfO₂'s on silicon 0.9 to 2.3 eV too high. Nine of the alloy channels weren't compared, SiGe among them. The channel's gap, which the barrier for electrons subtracts, is unchecked, as are the density, the permittivity and the bonds.", "properties": {}}, "caveats": ["The potential feels no long-range field, and it sets where the ions near the interface end up, and so the interface's dipole. Melting eight pairs again in r²SCAN moved their mean barriers by up to 0.7 eV, and the standard errors leave that out.", "A stack has a gap if r²SCAN gives it over 0.3 eV at its one k-point. The others are averaged in, and the mean is unsound if they are the majority.", "By our own rule, a cell is partly crystallised if its cations' strongest Bragg peak is over half a perfect crystal's. Glassy ones have 0.15 to 0.4 of it, and some lie between.", "The hybrid's gaps of these glasses can miss those of real films by about 2 eV either way. Silica's is 9.9 eV against a measured 8.9 (Afanas'ev and Stesmans, 2000)."], "this_stack": {"electron_barrier_ev": 1.156, "hole_barrier_ev": 2.307, "r2scan_gap_at_one_k_point_ev": 2.354}, "mean_of_all_stacks": {"electron_barrier_ev": 1.093, "hole_barrier_ev": 2.37, "percent_with_a_gap": 100.0}, "partly_crystallised": false, "strongest_bragg_peak_of_the_cations": 0.241, "mean_atom_of_the_channel_faces": {"bonds_to_insulator_anions": 2.0, "bonds_to_insulator_cations": 0.0, "bonds_along_the_face": 0.0, "share_with_under_four_bonds": 0.0}, "largest_force_left_ev_angstrom": 0.09, "quench_ps": 13.8, "structure_from_learned_potential": {"lattice_angstrom": [[10.9, 0.0, 0.0], [0.0, 10.9, 0.0], [0.0, 0.0, 30.477]], "sites_fractional": [["Ga", 0.982, 0.9905, 0.4433], ["Ga", 0.2672, 0.2905, 0.448], ["Ga", 0.0066, 0.4872, 0.4499], ["Ga", 0.2745, 0.7777, 0.4507], ["Ga", 0.4887, 0.9945, 0.446], ["Ga", 0.7833, 0.248, 0.4485], ["Ga", 0.4898, 0.512, 0.4568], ["Ga", 0.7612, 0.782, 0.4463], ["P", 0.1319, 0.3846, 0.3993], ["P", 0.3747, 0.1384, 0.4057], ["P", 0.1258, 0.872, 0.4044], ["P", 0.3861, 0.6385, 0.4045], ["P", 0.6277, 0.377, 0.4136], ["P", 0.8785, 0.1246, 0.3962], ["P", 0.6214, 0.8805, 0.3994], ["P", 0.8795, 0.6296, 0.4102], ["Ga", 0.0056, 0.2543, 0.3561], ["Ga", 0.2493, 0.0042, 0.3597], ["Ga", 0.0016, 0.7479, 0.3592], ["Ga", 0.2595, 0.5111, 0.358], ["Ga", 0.5059, 0.2565, 0.3606], ["Ga", 0.7487, 0.0016, 0.3554], ["Ga", 0.5035, 0.7523, 0.3559], ["Ga", 0.7502, 0.5007, 0.3628], ["P", 0.125, 0.125, 0.3129], ["P", 0.375, 0.375, 0.3129], ["P", 0.125, 0.625, 0.3129], ["P", 0.375, 0.875, 0.3129], ["P", 0.625, 0.125, 0.3129], ["P", 0.875, 0.375, 0.3129], ["P", 0.625, 0.625, 0.3129], ["P", 0.875, 0.875, 0.3129], ["Ga", 0.0, 0.0, 0.2682], ["Ga", 0.25, 0.25, 0.2682], ["Ga", 0.0, 0.5, 0.2682], ["Ga", 0.25, 0.75, 0.2682], ["Ga", 0.5, 0.0, 0.2682], ["Ga", 0.75, 0.25, 0.2682], ["Ga", 0.5, 0.5, 0.2682], ["Ga", 0.75, 0.75, 0.2682], ["P", 0.125, 0.375, 0.2235], ["P", 0.375, 0.125, 0.2235], ["P", 0.125, 0.875, 0.2235], ["P", 0.375, 0.625, 0.2235], ["P", 0.625, 0.375, 0.2235], ["P", 0.875, 0.125, 0.2235], ["P", 0.625, 0.875, 0.2235], ["P", 0.875, 0.625, 0.2235], ["Ga", 0.0, 0.25, 0.1788], ["Ga", 0.25, 0.0, 0.1788], ["Ga", 0.0, 0.75, 0.1788], ["Ga", 0.25, 0.5, 0.1788], ["Ga", 0.5, 0.25, 0.1788], ["Ga", 0.75, 0.0, 0.1788], ["Ga", 0.5, 0.75, 0.1788], ["Ga", 0.75, 0.5, 0.1788], ["P", 0.125, 0.125, 0.1341], ["P", 0.375, 0.375, 0.1341], ["P", 0.125, 0.625, 0.1341], ["P", 0.375, 0.875, 0.1341], ["P", 0.625, 0.125, 0.1341], ["P", 0.875, 0.375, 0.1341], ["P", 0.625, 0.625, 0.1341], ["P", 0.875, 0.875, 0.1341], ["Ga", 0.9967, 0.9985, 0.0895], ["Ga", 0.2505, 0.2536, 0.0891], ["Ga", 0.0, 0.5009, 0.0861], ["Ga", 0.2508, 0.7483, 0.0893], ["Ga", 0.5041, 0.9935, 0.0901], ["Ga", 0.7538, 0.2496, 0.0886], ["Ga", 0.4998, 0.4979, 0.0873], ["Ga", 0.7489, 0.7538, 0.0882], ["P", 0.1324, 0.3758, 0.041], ["P", 0.3825, 0.1238, 0.0491], ["P", 0.1234, 0.8731, 0.044], ["P", 0.3678, 0.6236, 0.0427], ["P", 0.6306, 0.373, 0.0423], ["P", 0.8805, 0.1241, 0.0439], ["P", 0.6225, 0.8754, 0.0399], ["P", 0.8756, 0.6374, 0.0427], ["Ga", 0.0308, 0.2262, 0.9993], ["Ga", 0.2467, 0.0095, 0.0073], ["Ga", 0.0245, 0.7414, 0.9945], ["Ga", 0.237, 0.5161, 0.9915], ["Ga", 0.5156, 0.2276, 0.0016], ["Ga", 0.7331, 0.0276, 0.999], ["Ga", 0.5095, 0.7268, 0.9982], ["Ga", 0.7435, 0.5177, 0.9989], ["Zr", 0.7188, 0.516, 0.7516], ["O", 0.9989, 0.6593, 0.7864], ["O", 0.0309, 0.2559, 0.7417], ["Zr", 0.7461, 0.4811, 0.8603], ["O", 0.1699, 0.9464, 0.5604], ["O", 0.9062, 0.4048, 0.8788], ["O", 0.153, 0.2639, 0.8984], ["O", 0.5199, 0.3856, 0.6131], ["O", 0.8839, 0.5377, 0.7193], ["Zr", 0.146, 0.7591, 0.641], ["O", 0.5007, 0.8178, 0.8459], ["O", 0.8351, 0.8762, 0.6409], ["Zr", 0.967, 0.592, 0.9145], ["Zr", 0.69, 0.7711, 0.8447], ["Zr", 0.6045, 0.5065, 0.6494], ["Zr", 0.0895, 0.8114, 0.7676], ["O", 0.33, 0.4844, 0.9416], ["O", 0.2863, 0.4162, 0.6605], ["O", 0.8403, 0.6478, 0.8667], ["Si", 0.0552, 0.1431, 0.7766], ["Zr", 0.7468, 0.0836, 0.8134], ["O", 0.5906, 0.1641, 0.8327], ["Zr", 0.6235, 0.1985, 0.7077], ["O", 0.6906, 0.6828, 0.7879], ["O", 0.0751, 0.9387, 0.646], ["O", 0.2605, 0.6784, 0.6832], ["O", 0.2409, 0.6826, 0.4978], ["O", 0.4045, 0.5027, 0.8564], ["O", 0.5021, 0.5836, 0.5121], ["O", 0.8295, 0.5216, 0.9484], ["O", 0.6828, 0.657, 0.7062], ["O", 0.5835, 0.8804, 0.6736], ["O", 0.3117, 0.8497, 0.6313], ["Zr", 0.4999, 0.539, 0.9204], ["O", 0.4845, 0.1542, 0.746], ["O", 0.7765, 0.1016, 0.6675], ["O", 0.6377, 0.3878, 0.7088], ["O", 0.7862, 0.9236, 0.8653], ["O", 0.0033, 0.1657, 0.6559], ["Zr", 0.2406, 0.0449, 0.516], ["O", 0.5335, 0.1488, 0.6486], ["O", 0.7764, 0.1416, 0.8889], ["O", 0.6355, 0.1421, 0.9701], ["O", 0.4559, 0.7351, 0.9396], ["O", 0.4572, 0.7964, 0.7377], ["O", 0.3205, 0.1283, 0.575], ["O", 0.7598, 0.091, 0.5787], ["Zr", 0.1558, 0.0707, 0.6114], ["O", 0.3482, 0.9244, 0.4757], ["Zr", 0.4386, 0.7566, 0.6627], ["Zr", 0.3916, 0.8716, 0.9001], ["O", 0.2463, 0.1863, 0.6573], ["Zr", 0.3088, 0.5453, 0.7247], ["O", 0.5337, 0.6672, 0.6115], ["O", 0.6139, 0.3886, 0.9019], ["O", 0.1422, 0.4584, 0.7241], ["O", 0.8222, 0.8602, 0.7221], ["O", 0.9127, 0.3469, 0.5593], ["Zr", 0.8701, 0.2172, 0.6087], ["O", 0.4641, 0.5712, 0.6864], ["O", 0.914, 0.3508, 0.464], ["O", 0.6107, 0.4414, 0.8091], ["Zr", 0.2321, 0.4172, 0.8696], ["Zr", 0.3823, 0.1838, 0.8004], ["O", 0.5945, 0.584, 0.9782], ["O", 0.4435, 0.5849, 0.7761], ["Zr", 0.9295, 0.988, 0.6878], ["O", 0.0324, 0.1545, 0.5721], ["O", 0.432, 0.2455, 0.9489], ["O", 0.0078, 0.7776, 0.932], ["Zr", 0.0065, 0.2477, 0.5128], ["Zr", 0.7292, 0.9885, 0.5189], ["Si", 0.4652, 0.4707, 0.8086], ["Zr", 0.1016, 0.8817, 0.8809], ["O", 0.0929, 0.5947, 0.9763], ["O", 0.7741, 0.5846, 0.5496], ["O", 0.7936, 0.9484, 0.9513], ["O", 0.6165, 0.6213, 0.8773], ["O", 0.7459, 0.1473, 0.7537], ["O", 0.028, 0.0148, 0.7471], ["O", 0.856, 0.9085, 0.472], ["Zr", 0.9697, 0.2361, 0.8896], ["O", 0.8362, 0.4507, 0.798], ["O", 0.4743, 0.0401, 0.9009], ["O", 0.0244, 0.8721, 0.8261], ["O", 0.941, 0.2567, 0.9512], ["O", 0.794, 0.3717, 0.6306], ["O", 0.6722, 0.9226, 0.7941], ["Zr", 0.0135, 0.4886, 0.7752], ["O", 0.9541, 0.1524, 0.8176], ["O", 0.67, 0.7901, 0.4965], ["O", 0.0689, 0.064, 0.4869], ["O", 0.1246, 0.5452, 0.8898], ["Zr", 0.29, 0.1402, 0.9204], ["O", 0.2027, 0.1528, 0.7895], ["Zr", 0.2587, 0.5231, 0.5243], ["O", 0.6504, 0.8785, 0.5706], ["Zr", 0.8649, 0.6976, 0.6804], ["O", 0.2745, 0.3847, 0.5768], ["O", 0.0929, 0.4687, 0.5036], ["O", 0.9867, 0.6547, 0.6274], ["Zr", 0.6237, 0.6837, 0.5489], ["O", 0.237, 0.0102, 0.8779], ["O", 0.2122, 0.5998, 0.5953], ["Zr", 0.6436, 0.8203, 0.7391], ["Zr", 0.5718, 0.1954, 0.901], ["O", 0.166, 0.1364, 0.9767], ["O", 0.8295, 0.1544, 0.498], ["O", 0.3841, 0.3637, 0.7847], ["Zr", 0.3984, 0.2493, 0.6195], ["O", 0.5866, 0.0527, 0.4899], ["O", 0.2518, 0.895, 0.7811], ["O", 0.7626, 0.6012, 0.6338], ["O", 0.9823, 0.032, 0.9021], ["Si", 0.8355, 0.0057, 0.906], ["Zr", 0.1187, 0.3039, 0.6847], ["Zr", 0.3645, 0.7676, 0.7972], ["O", 0.0364, 0.7796, 0.7008], ["Si", 0.2106, 0.4622, 0.6164], ["O", 0.2269, 0.6629, 0.7694], ["Zr", 0.6833, 0.9707, 0.6273], ["Zr", 0.8847, 0.5103, 0.5958], ["O", 0.2612, 0.7789, 0.866], ["O", 0.1345, 0.4087, 0.8166], ["O", 0.3762, 0.243, 0.8658], ["O", 0.3503, 0.4215, 0.475], ["O", 0.2026, 0.2345, 0.5005], ["O", 0.0707, 0.4129, 0.6297], ["O", 0.3117, 0.9543, 0.9558]]}, "structure_after_r2scan": {"lattice_angstrom": [[10.9, 0.0, 0.0], [0.0, 10.9, 0.0], [0.0, 0.0, 30.477]], "sites_fractional": [["Ga", 0.9814, 0.9879, 0.4428], ["Ga", 0.2675, 0.2877, 0.4482], ["Ga", 0.0018, 0.4819, 0.4494], ["Ga", 0.274, 0.772, 0.4512], ["Ga", 0.489, 0.9915, 0.446], ["Ga", 0.7809, 0.2436, 0.4491], ["Ga", 0.4898, 0.5092, 0.4574], ["Ga", 0.7621, 0.7782, 0.447], ["P", 0.1316, 0.3826, 0.3994], ["P", 0.375, 0.1362, 0.4055], ["P", 0.1259, 0.869, 0.4046], ["P", 0.3859, 0.6356, 0.4046], ["P", 0.6266, 0.3746, 0.4138], ["P", 0.8775, 0.1229, 0.3963], ["P", 0.6215, 0.8771, 0.4], ["P", 0.8784, 0.6268, 0.4098], ["Ga", 0.0046, 0.2531, 0.3562], ["Ga", 0.2488, 0.0026, 0.3599], ["Ga", 0.0008, 0.747, 0.3591], ["Ga", 0.2586, 0.5099, 0.3579], ["Ga", 0.5055, 0.2557, 0.3605], ["Ga", 0.7477, 0.0001, 0.3556], ["Ga", 0.5023, 0.7508, 0.356], ["Ga", 0.749, 0.4988, 0.3626], ["P", 0.125, 0.125, 0.3129], ["P", 0.375, 0.375, 0.3129], ["P", 0.125, 0.625, 0.3129], ["P", 0.375, 0.875, 0.3129], ["P", 0.625, 0.125, 0.3129], ["P", 0.875, 0.375, 0.3129], ["P", 0.625, 0.625, 0.3129], ["P", 0.875, 0.875, 0.3129], ["Ga", 0.0, 0.0, 0.2682], ["Ga", 0.25, 0.25, 0.2682], ["Ga", 0.0, 0.5, 0.2682], ["Ga", 0.25, 0.75, 0.2682], ["Ga", 0.5, 0.0, 0.2682], ["Ga", 0.75, 0.25, 0.2682], ["Ga", 0.5, 0.5, 0.2682], ["Ga", 0.75, 0.75, 0.2682], ["P", 0.125, 0.375, 0.2235], ["P", 0.375, 0.125, 0.2235], ["P", 0.125, 0.875, 0.2235], ["P", 0.375, 0.625, 0.2235], ["P", 0.625, 0.375, 0.2235], ["P", 0.875, 0.125, 0.2235], ["P", 0.625, 0.875, 0.2235], ["P", 0.875, 0.625, 0.2235], ["Ga", 0.0, 0.25, 0.1788], ["Ga", 0.25, 0.0, 0.1788], ["Ga", 0.0, 0.75, 0.1788], ["Ga", 0.25, 0.5, 0.1788], ["Ga", 0.5, 0.25, 0.1788], ["Ga", 0.75, 0.0, 0.1788], ["Ga", 0.5, 0.75, 0.1788], ["Ga", 0.75, 0.5, 0.1788], ["P", 0.125, 0.125, 0.1341], ["P", 0.375, 0.375, 0.1341], ["P", 0.125, 0.625, 0.1341], ["P", 0.375, 0.875, 0.1341], ["P", 0.625, 0.125, 0.1341], ["P", 0.875, 0.375, 0.1341], ["P", 0.625, 0.625, 0.1341], ["P", 0.875, 0.875, 0.1341], ["Ga", 0.9961, 0.9983, 0.0896], ["Ga", 0.2489, 0.2537, 0.0891], ["Ga", 0.9994, 0.5009, 0.0861], ["Ga", 0.2501, 0.7479, 0.089], ["Ga", 0.5032, 0.9937, 0.09], ["Ga", 0.7525, 0.2493, 0.0886], ["Ga", 0.4987, 0.4978, 0.0874], ["Ga", 0.748, 0.7542, 0.0882], ["P", 0.1287, 0.3733, 0.0406], ["P", 0.379, 0.1222, 0.049], ["P", 0.1194, 0.8701, 0.044], ["P", 0.365, 0.6205, 0.0424], ["P", 0.6257, 0.3697, 0.0423], ["P", 0.8769, 0.1219, 0.0438], ["P", 0.6188, 0.8728, 0.0397], ["P", 0.8723, 0.6357, 0.0427], ["Ga", 0.0274, 0.2211, 0.999], ["Ga", 0.2442, 0.0053, 0.0075], ["Ga", 0.0191, 0.7379, 0.9941], ["Ga", 0.232, 0.513, 0.9911], ["Ga", 0.5103, 0.2239, 0.0006], ["Ga", 0.7285, 0.025, 0.9989], ["Ga", 0.5061, 0.7224, 0.9974], ["Ga", 0.7385, 0.5133, 1.0], ["Zr", 0.7075, 0.5073, 0.751], ["O", 0.9875, 0.6448, 0.785], ["O", 0.0204, 0.2447, 0.7409], ["Zr", 0.7354, 0.4718, 0.8588], ["O", 0.1701, 0.9374, 0.557], ["O", 0.8909, 0.3922, 0.8783], ["O", 0.1456, 0.2538, 0.8977], ["O", 0.5146, 0.3732, 0.6145], ["O", 0.8708, 0.5282, 0.7185], ["Zr", 0.1314, 0.7447, 0.6407], ["O", 0.4898, 0.8093, 0.845], ["O", 0.8166, 0.862, 0.6418], ["Zr", 0.957, 0.5845, 0.915], ["Zr", 0.6789, 0.7619, 0.8442], ["Zr", 0.5882, 0.5024, 0.6499], ["Zr", 0.0753, 0.7986, 0.7669], ["O", 0.3231, 0.4776, 0.9412], ["O", 0.2813, 0.4023, 0.6612], ["O", 0.8294, 0.6374, 0.8672], ["Si", 0.0442, 0.1303, 0.7752], ["Zr", 0.7381, 0.0729, 0.8131], ["O", 0.583, 0.1549, 0.8321], ["Zr", 0.619, 0.191, 0.7066], ["O", 0.6817, 0.6726, 0.7873], ["O", 0.0552, 0.9212, 0.6398], ["O", 0.2469, 0.6694, 0.6833], ["O", 0.2428, 0.6737, 0.4979], ["O", 0.3944, 0.4928, 0.8561], ["O", 0.5122, 0.5812, 0.5115], ["O", 0.8303, 0.5086, 0.9512], ["O", 0.6686, 0.647, 0.7049], ["O", 0.5709, 0.8734, 0.674], ["O", 0.2935, 0.8484, 0.633], ["Zr", 0.4928, 0.5317, 0.9207], ["O", 0.4761, 0.1518, 0.7442], ["O", 0.7722, 0.0906, 0.6677], ["O", 0.6267, 0.3802, 0.7076], ["O", 0.7755, 0.9124, 0.8659], ["O", 0.0041, 0.1477, 0.6563], ["Zr", 0.242, 0.041, 0.5144], ["O", 0.5336, 0.131, 0.6463], ["O", 0.7682, 0.1315, 0.8883], ["O", 0.6308, 0.1388, 0.9695], ["O", 0.4496, 0.7293, 0.9391], ["O", 0.4455, 0.7895, 0.7378], ["O", 0.3222, 0.1172, 0.573], ["O", 0.7624, 0.079, 0.5791], ["Zr", 0.156, 0.0498, 0.6106], ["O", 0.3474, 0.9204, 0.4746], ["Zr", 0.4243, 0.7526, 0.6633], ["Zr", 0.3824, 0.8646, 0.8996], ["O", 0.246, 0.1706, 0.6558], ["Zr", 0.2971, 0.5356, 0.725], ["O", 0.5217, 0.662, 0.6122], ["O", 0.6052, 0.381, 0.9014], ["O", 0.1331, 0.4443, 0.7236], ["O", 0.812, 0.8464, 0.7227], ["O", 0.911, 0.3358, 0.5592], ["Zr", 0.874, 0.2041, 0.6085], ["O", 0.4495, 0.5671, 0.6864], ["O", 0.912, 0.3449, 0.4641], ["O", 0.5988, 0.4314, 0.8081], ["Zr", 0.2224, 0.4076, 0.8693], ["Zr", 0.372, 0.176, 0.7989], ["O", 0.5915, 0.5799, 0.9771], ["O", 0.4331, 0.5772, 0.776], ["Zr", 0.9199, 0.9714, 0.6858], ["O", 0.0393, 0.1472, 0.5721], ["O", 0.4252, 0.2378, 0.9477], ["O", 0.0007, 0.771, 0.931], ["Zr", 0.0068, 0.2409, 0.5123], ["Zr", 0.7283, 0.9826, 0.5189], ["Si", 0.4539, 0.4621, 0.8082], ["Zr", 0.0919, 0.8725, 0.8801], ["O", 0.0891, 0.5928, 0.9764], ["O", 0.7736, 0.5774, 0.5491], ["O", 0.7888, 0.9422, 0.9519], ["O", 0.6053, 0.6124, 0.8762], ["O", 0.7344, 0.1386, 0.7535], ["O", 0.0169, 0.0024, 0.7459], ["O", 0.8564, 0.9056, 0.4715], ["Zr", 0.962, 0.227, 0.8892], ["O", 0.8248, 0.4385, 0.7969], ["O", 0.467, 0.0326, 0.8999], ["O", 0.013, 0.8599, 0.8253], ["O", 0.9367, 0.2468, 0.9507], ["O", 0.7969, 0.3552, 0.6311], ["O", 0.6624, 0.9125, 0.7938], ["Zr", 0.0021, 0.4734, 0.7738], ["O", 0.944, 0.1394, 0.8161], ["O", 0.6773, 0.7872, 0.4987], ["O", 0.0694, 0.0628, 0.4857], ["O", 0.1126, 0.5319, 0.8905], ["Zr", 0.2832, 0.1318, 0.9201], ["O", 0.1925, 0.1413, 0.7875], ["Zr", 0.251, 0.5136, 0.5245], ["O", 0.6378, 0.8762, 0.5711], ["Zr", 0.8496, 0.6867, 0.679], ["O", 0.2735, 0.3742, 0.5773], ["O", 0.0875, 0.4624, 0.5035], ["O", 0.9743, 0.6398, 0.6273], ["Zr", 0.6243, 0.6801, 0.5505], ["O", 0.2291, 0.9995, 0.8783], ["O", 0.2034, 0.5868, 0.5965], ["Zr", 0.6333, 0.8108, 0.7387], ["Zr", 0.5655, 0.1871, 0.9005], ["O", 0.1628, 0.1318, 0.9767], ["O", 0.8282, 0.1487, 0.4981], ["O", 0.3708, 0.3568, 0.7838], ["Zr", 0.3941, 0.2349, 0.6179], ["O", 0.5857, 0.0486, 0.4903], ["O", 0.2382, 0.8832, 0.7802], ["O", 0.7488, 0.5864, 0.6326], ["O", 0.9736, 0.0227, 0.9006], ["Si", 0.8272, 0.9963, 0.9056], ["Zr", 0.1156, 0.2873, 0.6845], ["Zr", 0.352, 0.7578, 0.7972], ["O", 0.0223, 0.7724, 0.6991], ["Si", 0.2063, 0.4483, 0.617], ["O", 0.2152, 0.6521, 0.7691], ["Zr", 0.6678, 0.9685, 0.6274], ["Zr", 0.8765, 0.496, 0.5954], ["O", 0.2521, 0.7696, 0.8654], ["O", 0.1203, 0.3978, 0.817], ["O", 0.3663, 0.2335, 0.8639], ["O", 0.3501, 0.4192, 0.4757], ["O", 0.2035, 0.2323, 0.5006], ["O", 0.0676, 0.3961, 0.6299], ["O", 0.3073, 0.9483, 0.956]]}, "definitions": "The barrier for holes is the channel's valence edge less the insulator's, and that for electrons is the insulator's conduction edge less the channel's. By our own rule, the glass's valence edge passes over one filled level for every 20 anions, which in oxides usually puts it 0.2 to 0.7 eV under the highest, and with nitrogen can put it further. Its conduction edge passes over up to as many empty levels that are spread over fewer than ten atoms.", "run_times": ["r²SCAN and HSE06 on the channel's crystal in our DFT code (8 atoms): 15 s on 16 vCPUs (AMD EPYC).", "melt, quench and vibrations of the glass with PET-MAD, 6 runs (99 atoms): 1,009 to 1,249 s each on 4 vCPUs (Intel Xeon).", "r²SCAN relaxation of the glass in our DFT code, 6 runs (99 atoms): 98 to 351 s each on 16 vCPUs (AMD EPYC, Intel Xeon).", "levels of the glass in our DFT code, once with HSE06 and twice with dielectric-dependent PBE0, 6 runs (99 atoms): 183 to 368 s each on 16 vCPUs (AMD EPYC).", "melt and quench of the insulator on the channel with PET-MAD, 10 runs (217 atoms): 1,034 to 1,223 s each on 16 vCPUs (AMD EPYC, Intel Xeon).", "r²SCAN relaxation of the stack in our DFT code, 10 runs (217 atoms): 123 to 203 s each on 16 vCPUs (AMD EPYC)."]}